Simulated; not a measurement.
{"formula": "Mg5ZnGa6", "space_group": "Immm", "property": "relaxed structure and formation energy", "method": {"name": "r²SCAN", "program": "dft", "known_error": "On alloys and other crystals with few anions or none in our tests, it missed measured formation enthalpies by 0.05 eV per atom and volumes by 1.5% on average. Its competing phases and elements may have used any of our builds. Put on one zero, their energies agreed within 0.13 meV per atom in nine of ten, but about one magnetic run in fifty ended in another state."}, "notes": ["A learned potential took the relaxation's first steps, and DFT finished it. No distortion of lower symmetry was looked for, except any that an order of spins or orbitals brings, so the crystal may be unstable against one.", "The hull is built from a list of measured and predicted phases of these elements, in the same method. Most of those were relaxed by a learned potential and then loosely by DFT, which in a few left the potential's cell as it was.", "The states at the Fermi level are averaged over about 0.1 eV.", "A label such as Mg1 counts that element's sites, in the structure's order.", "The formation energy is relative to hcp Mg, hcp Zn and α-Ga.", "Our list of phases has no other structure of this formula, so none was compared."], "values": {"formation_energy_eV_per_atom": -0.093, "energy_above_hull_meV_per_atom": 70, "cohesive_energy_eV_per_atom": 2.35, "band_gap_eV": 0.0, "states_at_fermi_level_per_eV_per_atom": 0.32, "unenhanced_sommerfeld_coefficient_mJ_per_K2_per_mol_of_atoms": 0.77, "density_g_per_cm3": 4.66, "volume_Å3_per_atom": 17.97, "magnetic_order": "none", "dimensions_of_bonding": 3, "is_polar": false, "nearest_neighbours_Å": {"Mg–Ga": 2.85, "Mg–Zn": 2.88}, "neighbours": {"Mg1": "8 Ga (4 at 2.91 and 4 at 2.92 Å) and 4 Mg at 3.00 Å [cuboctahedron]", "Mg2": "8 Ga (2 at 2.85, 4 at 2.92 and 2 at 3.03 Å), 2 Zn at 2.88 Å and 2 Mg at 3.04 Å [cuboctahedron]", "Mg3": "8 Ga (2 at 2.91, 4 at 2.92 and 2 at 2.94 Å) and 4 Mg (2 at 3.00 and 2 at 3.04 Å) [cuboctahedron]", "Zn": "4 Mg at 2.88 Å and 8 Ga (4 at 2.92 and 4 at 2.93 Å) [cuboctahedron]", "Ga1": "6 Mg (2 at 2.85, 2 at 2.91 and 2 at 2.94 Å), 2 Zn at 2.93 Å and 4 Ga at 2.97 Å [cuboctahedron]", "Ga2": "7 Mg (1 at 2.91, 5 at 2.92 and 1 at 3.03 Å), 1 Zn at 2.92 Å and 4 Ga (2 at 2.97 and 2 at 2.99 Å) [cuboctahedron]"}, "lowest_mixture_of_other_formulas": [{"formula": "MgGa", "space_group": "Cmcm", "share_of_atoms": 0.5, "formation_energy_eV_per_atom": -0.173, "structure_is_by_analogy": true}, {"formula": "MgGa2", "space_group": "P6_3/mmc", "share_of_atoms": 0.375, "formation_energy_eV_per_atom": -0.149, "structure_is_from": "the Materials Project"}, {"formula": "MgZn2", "space_group": "P6_3/mmc", "share_of_atoms": 0.125, "formation_energy_eV_per_atom": -0.165, "structure_is_from": "the Materials Project"}], "energy_above_that_mixture_meV_per_atom": 70}, "structure": {"cell": {"a": 4.196, "b": 8.131, "c": 12.641}, "sites": [["Mg", "2a", 0, 0, 0], ["Mg", "4i", 0, 0, 0.3439], ["Mg", "4j", 0.5, 0, 0.1696], ["Zn", "2d", 0.5, 0, 0.5], ["Ga", "4h", 0, 0.2522, 0.5], ["Ga", "8l", 0, 0.2498, 0.1659]], "relaxed_in": "r²SCAN", "before_relaxation": {"source": "a calculated one from the Alexandria database", "space_group": "Immm", "cell": {"a": 4.312, "b": 8.21, "c": 12.652}, "sites": [["Mg", "2a", 0, 0, 0], ["Mg", "4i", 0, 0, 0.3438], ["Mg", "4j", 0.5, 0, 0.17], ["Zn", "2d", 0.5, 0, 0.5], ["Ga", "4h", 0, 0.2544, 0.5], ["Ga", "8l", 0, 0.2498, 0.1657]]}}, "notes_on_the_results": {"notes": ["The relaxed crystal is itself among the listed phases, one from Alexandria.", "No moments survive from a start with parallel spins."]}, "run_times": {"relaxation_and_ground_state": ["The learned potential PET-MAD, first guess at the structure, which DFT may not use (12 atoms): 20 s on 4 vCPUs (Intel Xeon).", "r²SCAN single point, 4 runs (12 atoms): from 12 s (144 k-points, light settings) to 26 s (384 k-points) on 4 vCPUs (Intel Xeon), summing to 76 s.", "r²SCAN relaxation, 2 runs (12 atoms): 19 s (189 k-points, 6 steps) and 32 s (384 k-points, 4 steps) on 16 vCPUs (Intel Xeon).", "r²SCAN single point with band energies (12 atoms, 288 k-points, bands at 193 k-points): 35 s on 16 vCPUs (AMD EPYC).", "Together these used 29 vCPU-minutes."]}}